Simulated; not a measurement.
{"material": "amorphous Ga₃₀In₁₀Te₆₀", "nominal_atomic_percent": {"Ga": 30.0, "In": 10.0, "Te": 60.0}, "how_its_cells_were_made": "A learned potential (a NEP) cooled 6 melts of about 100 atoms (starting temperature 1200 K) at 0.7 K/ps, under 0.3 GPa, and another, PET-MAD, annealed them. VASP, in r²SCAN+rVV10 without spin, then relaxed each glass's atoms and volume at 0 K. The melts were cooled under a load, which was chosen to bring six trial glasses near their measured densities. So fast a quench leaves more disorder than a real glass has, and the composition may really crystallise or unmix.", "cell": "Number 1 of 6. One cell's values scatter about the glass's.", "atoms_in_the_cell": {"Ga": 30, "In": 10, "Te": 60}, "structure": {"method": "A learned potential's quench, last relaxed in r²SCAN+rVV10 by our DFT code.", "cubic_cell_side_angstrom": 14.88, "positions_angstrom": {"Ga": [[2.6, 1.32, 12.33], [9.33, 0.76, 0.77], [6.52, 2.38, 13.29], [5.15, 12.12, 9.31], [13.27, 8.28, 5.44], [1.49, 6.77, 4.3], [8.08, 14.8, 8.73], [9.14, 4.74, 0.07], [11.12, 3.2, 9.61], [6.65, 3.21, 2.62], [0.16, 2.8, 0.65], [13.33, 4.38, 3.56], [14.73, 0.71, 8.54], [12.4, 13.02, 6.51], [8.79, 8.64, 14.61], [9.45, 10.32, 6.05], [7.42, 8.96, 8.3], [0.66, 13.73, 14.61], [12.61, 5.45, 7.33], [9.54, 9.68, 10.76], [5.69, 12.24, 3.4], [0.21, 10.65, 0.35], [8.79, 11.75, 2.26], [5.16, 10.07, 0.06], [4.13, 4.47, 10.36], [7.36, 3.21, 8.07], [1.6, 6.94, 10.86], [5.48, 8.33, 11.19], [2.57, 3.76, 3.5], [2.34, 13.21, 7.53]], "In": [[3.3, 10.1, 5.86], [12.08, 10.24, 13.33], [13.08, 14.13, 2.31], [14.88, 3.81, 11.66], [3.85, 0.59, 1.41], [8.78, 1.4, 5.47], [11.95, 6.41, 11.5], [6.89, 7.85, 3.11], [4.92, 6.28, 4.31], [2.48, 10.68, 11.94]], "Te": [[7.74, 0.8, 2.9], [1.6, 4.66, 9.41], [1.47, 9.26, 9.8], [8.77, 2.12, 10.09], [9.2, 10.86, 13.15], [3.92, 6.44, 12.2], [12.87, 2.73, 7.72], [2.03, 0.91, 7.19], [4.89, 9.43, 8.83], [6.52, 12.27, 0.87], [2.52, 9.46, 14.59], [3.14, 7.23, 6.33], [10.26, 14.6, 7.16], [6.32, 0.95, 7.08], [11.8, 2.14, 3.36], [4.93, 3.41, 4.7], [13.66, 0.67, 14.67], [13.53, 13.26, 8.83], [5.04, 3.02, 0.54], [8.09, 12.35, 4.71], [10.97, 2.81, 0.64], [8.43, 5.13, 2.56], [0.15, 8.84, 3.63], [14.24, 7.43, 7.69], [10.58, 5.73, 9.01], [13.56, 14.78, 4.97], [11.73, 6.13, 4.84], [7.95, 7.56, 10.56], [2.87, 13.06, 10.21], [0.27, 0.88, 11.19], [4.84, 2.01, 11.13], [7.95, 0.24, 13.54], [13.03, 9.2, 0.84], [12.09, 3.45, 12.05], [8.95, 11.15, 8.53], [9.4, 9.2, 2.31], [3.18, 14.12, 13.89], [1.43, 1.6, 2.6], [4.84, 12.5, 6.73], [8.89, 4.08, 6.15], [4.52, 9.94, 3.32], [0.59, 4.41, 5.19], [13.95, 5.08, 1.16], [1.95, 3.48, 13.72], [0.91, 11.4, 6.36], [14.59, 11.92, 12.88], [6.33, 7.73, 0.14], [0.69, 12.55, 2.1], [2.9, 6.01, 2.16], [5.75, 5.19, 8.5], [12.11, 9.27, 10.66], [8.35, 7.98, 6.06], [14.58, 6.64, 12.64], [7.74, 4.6, 12.82], [11.89, 10.72, 5.15], [10.66, 13.25, 1.03], [10.65, 6.82, 14.16], [4.2, 14.29, 3.87], [5.43, 10.65, 12.38], [7.06, 13.31, 10.59]]}}, "density": {"method": "The volume that VASP's r²SCAN+rVV10 gave after the learned potential's quench.", "known_error": "It was about 4% under the measured density in 32 chalcogenide glasses and films.", "g_per_cm3": 5.49}, "thermal_conductivity": {"method": "Calculated by the harmonic theory of Allen and Feldman, in r²SCAN+rVV10 without spin, by our plane-wave PAW DFT code. That relaxed the cell's atoms again at its volume, to 0.003 eV/Å, and found its force constants by perturbation theory, at 420 eV and Γ. They were interpolated to 4×4×4 wavevectors, with the long-ranged forces of the Born charges. A mode's diffusivity sums its couplings to the others by the heat flux, and we gave that sum's delta function a Gaussian's standard deviation of 0.35 meV, which is four spacings of the lower half of the modes. The modes have Bose–Einstein statistics, and the structure is frozen at every temperature. Anharmonicity, the long free paths of sound waves, any electrons' heat and a film's interfaces are left out.", "known_error": "It usually reads low, and it failed its check on changes. For about 35 chalcogenide glasses and films at room temperature, it gave a median of about 0.75 of the measured value, and 0.6 to 1.15 for eight in ten. Most bulk selenides read about 0.7, as did Ge₂Sb₂Te₅, the best-measured film, while one laboratory's films and two Te-rich glasses mostly read high. It followed the changes among bulk Ge–Ga–Se glasses, but among like tellurides it did worse than assuming none. Other temperatures are unchecked, and many such glasses soften or crystallise below 600 K.", "at_300_k_w_per_m_k": 0.16, "along_x_y_and_z_at_300_k_w_per_m_k": [0.174, 0.157, 0.15], "by_temperature_w_per_m_k": {"100 K": 0.147, "150 K": 0.155, "200 K": 0.158, "250 K": 0.159, "300 K": 0.16, "400 K": 0.161, "500 K": 0.162, "600 K": 0.162}}, "dielectric_response": {"method": "Perturbation theory in r²SCAN+rVV10 by our DFT code, on one shifted k-point, with the ions' part from the harmonic modes at Γ. One soft mode can dominate that part in a cell.", "known_error": "These weren't checked against measurements, and defect levels in a quenched cell's gap can inflate them. In 99 chalcogenide cells the electronic constant was a median 6% above that of a method in VASP, and the static one 9%. In this cell, the program warned that the k-points may be too few for this response.", "electronic_dielectric_constant": 11.2, "static_dielectric_constant": 18.3, "mean_born_charges_e": {"Ga": 2.54, "In": 2.95, "Te": -1.76}}, "run_times": ["r²SCAN+rVV10 relaxation, perturbation theory with a field and Allen–Feldman sums in our DFT code (100 atoms): 3,548 s on 16 vCPUs (AMD EPYC)."]}